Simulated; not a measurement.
{"property": "formation energy and charge levels of a defect in a 2D semiconductor or insulator", "host": "monolayer MoSSe (Janus 2H)", "formula": "MoSSe", "defect": "H on a site of S", "symbol": "H_S", "series": ["Atoms on a site of S, in monolayer MoSSe, with what is put in changing", "Monolayers with H on the site of an anion, with the host changing"], "method": "Plane-wave PAW DFT in our DFT code, on a free-standing monolayer that repeats only in its plane, with no symmetry and no vibrations. r²SCAN+rVV10 made 78 rough relaxations in a cell of 48 sites at one k-point, from different sites, remade bonds, random moves and net spins, and from the lowest neutral shapes among 120 relaxations in a learned potential. The search had no starts from the learned potential PET-MAD. In 3,051 other cases its starts gave a neutral form over 0.1 eV (4% of a typical gap) below the other first starts' in 1.0%, and such a form of another defect in 2.4%. That test covered only neutral states. r²SCAN+rVV10 relaxed the lowest few at each charge in the main cell of 108 sites at Γ, and HSE06, which has no dispersion here, relaxed the lowest few of those, and each charge's shape at the next. r²SCAN+rVV10 also tried HSE06's lowest. rev-vdW-DF2 relaxed only r²SCAN+rVV10's lowest, or failing that HSE06's. Each of these three functionals has its own lattice, which is held. Forces were brought under 0.025 eV/Å. The charges from −2 to +2 were tried. The screened hybrid is a single point on HSE06's structure. It is r²SCAN with a share of exact exchange that follows the sheet's calculated screening, from 6% at short range to 100% at long range. Spin–orbit coupling is only in the values that name it, which are single points with any moment along the normal. Each listed charge's lowest state in the main cell was tested by our DFT code's search for lower electronic states. A charged cell is corrected to a lone defect by our own form of the dielectric-slab correction (after Komsa and others, Phys. Rev. X 4, 031044), with r²SCAN+rVV10's static polarisabilities and the far atoms' potentials.", "lab_check_and_known_error": "This kind missed its lab check for levels, sites and ionisation energies, and passed it for the type of doping. The levels were measured by tunnelling in Mo and W dichalcogenides on substrates, while these sheets are free, and are themselves uncertain by 0.1 to 0.35 eV. With spin–orbit shifts added, HSE06's one-electron levels missed 21 measured depths by 0.30 eV on average (14% of the gap, against a mark of 10%), mostly by being shallower, and ordered 87% of clearly different pairs rightly. Its charge transition levels missed 12 by 0.29 eV (15%), the screened hybrid's by 0.27 (14%), and both ordered only 55% rightly. HSE06 had the measured type of doping in 24 of 26 cases, and the site, shape or spin in 10 of 14, some of them measured on thicker crystals, and two hosts' ionisation energies missed by 3% on average. Before doubtful measurements were set aside those were 25 of 29, 10 of 15 and, for three hosts, 6%. No formation energy was checked against a measurement. In r²SCAN+rVV10, and mostly in Mo and W dichalcogenides, a cell about twice as large moved formation energies and levels by 0.02 eV on average (under 1% of the mean energy or gap), though a shallow carrier's can move by 0.2. In that functional VASP repeated 49 formation energies to 0.02 eV on average (0.7% of their mean size), and 99 levels to under 0.01 eV (0.3% of the gap). In 59 cases from across this kind, a search with three times the starts found an HSE06 state that was over 0.1 eV lower (4% of a typical gap) at 10 of 195 charges, by up to 0.85 eV, though at none in a Mo or W dichalcogenide.", "definitions": "A defect counts as named while its guests stay near their sites and no other atom leaves its own by most of a bond. Other defects of the same atoms, such as swaps, weren't searched in full. Charge transition levels are thermodynamic, between the lowest shapes and spins found at each charge, and include the weakly screened energy of charging a sheet in vacuum. Of the band gaps, only the screened hybrid's and G₀W₀'s have that energy too, so a level just beyond another method's edge (a negative depth) can be inside a free sheet's gap. The screened hybrid's depths can be a few tenths of an eV too large, as its gap is mostly wider than G₀W₀'s and lacks spin–orbit coupling. A substrate or a dielectric would narrow the gap, and make donors and acceptors shallower. A carrier spreads over the cell if its mean weight on the outer half of the atoms is over 60% of that on all. A charge that is only such a carrier isn't counted, and a method that doesn't hold a charge has no value for its levels. A defect that is positive at mid-gap acts as a donor, and one that is negative as an acceptor, while a neutral one may still be a deep trap. There two charges are given where a level lies within 0.1 eV, and a neutral defect's spread carrier counts as given up. The screening length is 2π times the in-plane polarisability. One-electron levels are Kohn–Sham eigenvalues above that method's valence band, aligned by the far atoms with no charge correction. They're among the ten bands on either side of the last filled one, less those that spread over the cell. Without spin or spin–orbit coupling each holds two electrons. HSE06's solid reservoirs have r²SCAN+rVV10's cells, which are scaled to its own minimum unless they hold layers, chains or molecules. In a limit that is rich in one of the host's elements, the monolayer sets the other's, and no further compound is considered. A method in which the monolayer is unstable against its elements has no such limits. Heights count from the bent sheet, and nearest atoms are in Å from the defect's middle, with z along the normal. Moments are Hirshfeld's. A small v is a vacancy.", "notes": ["At the charge +2, r²SCAN+rVV10 didn't hold a further hole at the defect.", "In HSE06 the level to the charge -2 lies well inside the conduction band, and isn't listed."], "host_values": {"vacuum": "Energies count from the mean of the two faces' vacuum levels. In HSE06 that of the S face, at positive z, lies 0.78 eV above the Se face's.", "lattice_constants_Å": {"HSE06": [3.215], "r²SCAN+rVV10": [3.237], "rev-vdW-DF2": [3.236]}, "bonds_in_HSE06_Å": {"Mo–S": [2.4], "Mo–Se": [2.5]}, "band_gap_eV": {"HSE06": 2.1, "screened hybrid": 2.59, "r²SCAN+rVV10": 1.67, "rev-vdW-DF2": 1.61, "r²SCAN+rVV10 with spin–orbit coupling": 1.6, "G₀W₀ from r²SCAN, on HSE06's structure": 2.33}, "valence_band_from_the_vacuum_eV": {"HSE06": -6.07, "screened hybrid": -6.33, "r²SCAN+rVV10": -5.88, "rev-vdW-DF2": -5.86, "r²SCAN+rVV10 with spin–orbit coupling": -5.82}, "static_screening_length_in_r²SCAN+rVV10_Å": 46.3, "formation_energy_eV_per_formula_unit": {"HSE06": -2.58, "r²SCAN+rVV10": -2.38, "rev-vdW-DF2": -2.23}}, "formation_energy_when_neutral_eV": {"from H₂ gas and α-S": {"HSE06": 2.66, "r²SCAN+rVV10": 2.74, "rev-vdW-DF2": 2.74}}, "charge_with_the_Fermi_level_at_mid_gap": {"HSE06": "0", "screened hybrid": "0", "r²SCAN+rVV10": "0", "rev-vdW-DF2": "0"}, "charges_stable_within_the_gap": {"HSE06": [1, 0, -1], "screened hybrid": [1, 0, -1]}, "charge_transition_levels": [{"transition": "(+1/0)", "from_the_vacuum_eV": {"HSE06": -5.38, "screened hybrid": -5.36, "r²SCAN+rVV10": -5.37, "rev-vdW-DF2": -5.34, "r²SCAN+rVV10 with spin–orbit coupling": -5.37}, "above_the_valence_band_eV": {"HSE06": 0.69, "screened hybrid": 0.98, "r²SCAN+rVV10": 0.51, "rev-vdW-DF2": 0.52, "r²SCAN+rVV10 with spin–orbit coupling": 0.45}, "below_the_conduction_band_eV": {"HSE06": 1.42, "screened hybrid": 1.62, "r²SCAN+rVV10": 1.16, "rev-vdW-DF2": 1.09, "r²SCAN+rVV10 with spin–orbit coupling": 1.15}}, {"transition": "(0/-1)", "from_the_vacuum_eV": {"HSE06": -4.51, "screened hybrid": -4.49, "r²SCAN+rVV10": -4.49, "rev-vdW-DF2": -4.42, "r²SCAN+rVV10 with spin–orbit coupling": -4.49}, "above_the_valence_band_eV": {"HSE06": 1.56, "screened hybrid": 1.84, "r²SCAN+rVV10": 1.39, "rev-vdW-DF2": 1.44, "r²SCAN+rVV10 with spin–orbit coupling": 1.33}, "below_the_conduction_band_eV": {"HSE06": 0.55, "screened hybrid": 0.75, "r²SCAN+rVV10": 0.28, "rev-vdW-DF2": 0.17, "r²SCAN+rVV10 with spin–orbit coupling": 0.27}}], "agreement_of_the_methods": "HSE06, r²SCAN+rVV10 and rev-vdW-DF2 agree on the sign of the formation energy from the elements, and span 0.08 eV, or 3% of the largest. HSE06, screened hybrid, r²SCAN+rVV10 and rev-vdW-DF2 agree on its charge at mid-gap. From the vacuum, the 4 functionals' (+1/0) levels span 0.04 eV, or 2% of HSE06's gap. From the vacuum, the 4 functionals' (0/-1) levels span 0.09 eV, or 4% of HSE06's gap.", "states": [{"charge": 1, "method": "HSE06", "net_spin_μB": 0, "structure": "One H lies 0.61 Å inwards from a site of S, with 3 Mo at 2.05 Å.", "Bader_charges_e": ["H -0.42"], "one_electron_levels_in_the_gap_eV": {"HSE06": ["1.42 (×2): empty, 63% on Mo, 15% on Se, 14% on S, 8% on H"], "r²SCAN+rVV10 with spin–orbit coupling": ["0.87 (×2): empty", "0.90 (×2): empty"]}, "charge_correction_eV": 0.74, "nearest_atoms": ["H 0.00 0.00 0.95", "Mo 0.00 -1.82 0.02", "Mo -1.58 0.91 0.02", "Mo 1.58 0.91 0.02", "Se 0.00 0.00 -1.69", "S -1.58 2.73 1.56", "S -3.15 0.00 1.56", "S -1.57 -2.73 1.56", "S 1.57 -2.73 1.56", "S 3.15 0.00 1.56", "S 1.58 2.73 1.56", "Mo 3.18 -1.84 0.04", "Mo 0.00 3.67 0.04", "Mo -3.18 -1.84 0.04"]}, {"charge": 0, "method": "HSE06", "net_spin_μB": 1, "structure": "One H lies 0.57 Å inwards and 0.30 Å sideways from a site of S, with 2 Mo at 1.93 Å. From it, that site's other neighbours are 1 Mo at 2.42 Å.", "largest_moments_μB": ["Mo 0.75", "Mo 0.08", "Mo 0.08"], "Bader_charges_e": ["H -0.40"], "one_electron_levels_in_the_gap_eV": {"HSE06": ["0.55: up, filled, 62% on Mo, 16% on S, 16% on Se, 6% on H", "1.63: up, empty, 66% on Mo, 14% on Se, 12% on S, 8% on H", "1.77: down, empty, 66% on Mo, 14% on Se, 13% on S, 8% on H", "1.98: down, empty, 62% on Mo, 18% on Se, 14% on S, 6% on H"], "r²SCAN+rVV10 with spin–orbit coupling": ["0.67: filled", "1.10: empty", "1.24: empty", "1.42: empty"]}, "nearest_atoms": ["H 0.00 0.00 0.97", "Mo -0.21 -1.66 0.01", "Mo 1.33 1.01 0.01", "Mo -1.90 1.10 -0.06", "Se -0.27 0.16 -1.70", "S 1.34 -2.58 1.57", "S 2.90 0.13 1.57", "S 1.31 2.85 1.55", "S -1.82 -2.56 1.55", "S -3.42 0.17 1.53", "S -1.86 2.88 1.53", "Mo 2.94 -1.70 0.03"], "next_states_found": [{"higher_by_eV": {"HSE06": 0.01}, "net_spin_μB": 1, "structure": "One H lies 0.65 Å inwards from a site of S, with 3 Mo at 2.01 (×2) and 2.08 Å."}]}, {"charge": -1, "method": "HSE06", "net_spin_μB": 2, "structure": "One H lies 0.69 Å inwards from a site of S, with 3 Mo at 2.04 (×2) and 2.05 Å.", "largest_moments_μB": ["Mo 0.67", "Mo 0.67", "Mo 0.66", "Mo -0.10", "Mo -0.10", "Mo -0.10"], "Bader_charges_e": ["H -0.40"], "one_electron_levels_in_the_gap_eV": {"HSE06": ["0.83 (×2): up, filled, 64% on Mo, 15% on Se, 14% on S, 8% on H", "0.04: down, filled, 60% on Mo, 28% on S, 11% on Se"], "r²SCAN+rVV10 with spin–orbit coupling": ["0.04: filled", "0.89: filled", "0.93: filled"]}, "charge_correction_eV": 0.74, "nearest_atoms": ["H 0.00 0.00 0.84", "Mo 1.58 0.92 -0.04", "Mo -0.01 -1.84 -0.05", "Mo -1.60 0.92 -0.05", "Se -0.01 0.00 -1.75", "S -1.58 2.72 1.54", "S 1.56 -2.72 1.54", "S -3.15 0.00 1.54", "S 3.13 0.00 1.54", "S 1.56 2.72 1.54", "S -1.58 -2.72 1.54", "Mo 3.20 -1.85 0.03", "Mo -0.01 3.70 0.03", "Mo -3.21 -1.85 0.03"], "next_states_found": [{"higher_by_eV": {"HSE06": 0.15}, "net_spin_μB": 0, "structure": "One H lies 0.61 Å inwards and 0.40 Å sideways from a site of S, with 2 Mo at 1.91 and 1.94 Å. From it, that site's other neighbours are 1 Mo at 2.49 Å. Its moments are opposed (a broken-symmetry state), so this isn't a true gap between multiplets."}, {"higher_by_eV": {"HSE06": 0.37}, "net_spin_μB": 0, "structure": "One H lies 0.67 Å inwards and 0.27 Å sideways from a site of S, with 3 Mo at 1.87 and 2.13 (×2) Å."}]}], "run_times": ["r²SCAN+rVV10 single point in our DFT code (48 atoms): 18 s on 4 vCPUs (AMD EPYC).", "r²SCAN+rVV10 rough relaxations of the search, up to eight in turn, in our DFT code, 17 runs (48 atoms): 64 to 1,921 s each on 4 vCPUs (AMD EPYC 9755).", "relaxations with a learned potential, and not DFT (48 atoms): 3 s on one shared H100.", "r²SCAN+rVV10 single point in our DFT code, 6 runs (108 atoms): 34 to 188 s each on 16 vCPUs (AMD EPYC, AMD EPYC 9755, Intel Xeon 6975P-C).", "r²SCAN+rVV10 relaxation in our DFT code, 8 runs (108 atoms): 103 to 529 s each on 16 vCPUs (AMD EPYC 9755).", "HSE06 single point in our DFT code (108 atoms): 14 s on one H200.", "HSE06 relaxation in our DFT code, 11 runs (108 atoms): 13 to 34 s each on one H100.", "HSE06 search for a lower electronic state in our DFT code, 6 runs (108 atoms): 49 to 88 s each on one H100.", "r²SCAN+rVV10 search for a lower electronic state in our DFT code, 5 runs (108 atoms): 481 to 1,771 s each on 16 vCPUs (AMD EPYC 9755, Intel Xeon 6975P-C).", "screened hybrid single point in our DFT code (108 atoms): 28 s on one H200.", "screened hybrid single point with a search for a lower electronic state in our DFT code, 4 runs (108 atoms): 46 to 176 s each on one H100.", "rev-vdW-DF2 single point in our DFT code (108 atoms): 40 s on 16 vCPUs (AMD EPYC).", "rev-vdW-DF2 relaxation with a search for a lower electronic state in our DFT code, 4 runs (108 atoms): 151 to 491 s each on 16 vCPUs (AMD EPYC 9755, Intel Xeon 6975P-C).", "r²SCAN+rVV10 spin–orbit single point in our DFT code (108 atoms): 14 s on one H200.", "r²SCAN+rVV10 spin–orbit single point with a search for a lower electronic state in our DFT code, 4 runs (108 atoms): 21 to 55 s each on one H100."]}